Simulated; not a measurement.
{"formula": "Zn2In2S5", "space_group": "R3m", "property": "point defect", "of": {"defect": "S vacancy", "site": ["S", "3a", 0, 0, 0.951]}, "method": {"name": "DD-RSH-CAM supercell at one k-point, with the atoms held where r²SCAN+rVV10 left them after a search in PBEsol, and corrected for its size", "program": "VASP 6.6.1, with our DFT code for the band gap and the permittivities, and pydefect 0.10.1 for the correction", "known_error": "Seven anion vacancies' levels were 0.2 eV from measured ones on average."}, "notes": ["Those differ slightly, which adds to the error of any difference between the runs, and can by itself fail a check.", "Only the nearest neighbours are listed, so longer bonds may be left out."], "caution": "Some of these results are doubtful; see the notes after them.", "structure": {"cell": {"a": 3.864, "c": 45.492}, "sites": [["Zn", "3a", 0, 0, 0], ["Zn", "3a", 0, 0, 0.1691], ["In", "3a", 0, 0, 0.407], ["In", "3a", 0, 0, 0.585], ["S", "3a", 0, 0, 0.0961], ["S", "3a", 0, 0, 0.2233], ["S", "3a", 0, 0, 0.3522], ["S", "3a", 0, 0, 0.4886], ["S", "3a", 0, 0, 0.951]], "relaxed_in": "r²SCAN+rVV10", "starting_structure": "a calculated one from the Materials Project"}, "values": {"host_band_gap_eV": 1.22, "stable_charges": [2, 0], "further_charges_may_be_stable": true, "transition_levels": [{"charges": "+2/0", "above_valence_band_eV": 0.69, "below_conduction_band_eV": 0.53}]}, "ground_state": {"method": "r²SCAN+rVV10", "program": "our DFT code", "energy_above_hull_meV_per_atom": 86, "magnetic_order": "none"}, "notes_on_the_results": {"notes": ["The perfect crystal gains by a distortion that a defect or a carrier set off in another calculation, so it is probably unstable at 0 K, and these numbers are for the undistorted form.", "Charges from +2 to 0 were calculated, in a supercell of 63 atoms whose images lie 10.2 Å apart. There, at one mean-value k-point, away from Γ, VASP relaxed ten defect structures with PBEsol, and then, with r²SCAN+rVV10, the best at each charge that the defect held. A relaxation stops, often at its first step in the second functional, once it is predicted to gain under 4 meV more in the first or 8 meV in the second, and that gain is counted. One that runs out of steps may have up to 50 meV left. The size correction (after Kumagai and Oba) uses a static permittivity of 11.7 to 12.1 by axis, from our DFT code's perturbation theory with r²SCAN. That functional gives this crystal a direct gap of only 0.38 eV, so the permittivity is a rough one, from a coarse k-mesh that avoids the points of high symmetry. Of three sites it is on the one that is lowest at a charge of +2, by 0.16 and 0.47 eV in PBEsol. Its other charges were started only there, and on another site its levels may differ. Of the five sites that S has, only three were calculated.", "VASP then ran DD-RSH-CAM on three of the defect's structures and on the perfect cell, with the atoms held. Those are the states that were stable in r²SCAN or might become so, and the hybrid hasn't tested any other charge. The valence-band top is the perfect cell's highest level, moved by r²SCAN's step from its k-point to the true top, and the gap of 1.2 eV is DD-RSH-CAM's by our DFT code. DD-RSH-CAM's share of exact exchange falls from 100% at short range to 14% at long range, which is the inverse of the crystal's electronic permittivity, and is half way between at 0.4 Å.", "As the Fermi level rises through the gap, the defect's charge goes from +2 to 0. (+2/0) lies 0.69 eV above the valence-band top and 0.53 eV below the conduction-band bottom. It takes more than one electron at once (negative U), and there the charge +1 lies 0.24 eV higher. No negative state was found to be stable in the gap.", "Counting from the valence-band top, the study from r²SCAN+rVV10's energies, in HSE06's gap of 0.9 eV, has (+2/0) at 0.24 eV. That puts (+2/0) 0.62 eV below HSE06's conduction-band bottom.", "At a charge of +2, its nearest Zn (at first 2.23 Å away) moves about 0.7 Å outwards, and its 3 nearest In (at first 2.68 Å away) move about 0.25 Å outwards. At a charge of 0, one Zn atom nearby moves 1.3 Å towards the site, and then has 3 S at 2.99 Å and 3 In at 3.32 to 3.38 Å.", "No run was made at a negative charge, since the search stops where PBEsol shows no level of the defect's own for more electrons, so such a state isn't ruled out.", "The remaining notes are on the crystal's structure and ground state.", "In r²SCAN+rVV10, a gap as narrow as this crystal's is often half the real one, or less."]}, "run_times": {"this_property": ["Our DFT code, r²SCAN DFPT permittivity and Born charges with their ground state (9 atoms, 200 k-points, further k-points of its own for the field's response): 50 s on 16 vCPUs (Intel Xeon).", "Our DFT code, RPA@r²SCAN dielectric matrix at one q-point with its ground state (9 atoms, 4 k-points, 818 empty bands, 150 eV screening cutoff): 12 s on 16 vCPUs (AMD EPYC).", "Our DFT code, DD-RSH-CAM single point (9 atoms, 100 k-points): 43 s on 16 vCPUs (AMD EPYC).", "Our DFT code, DD-RSH-CAM's screened stand-in single point with band energies (9 atoms, 100 k-points, bands at 1 k-point): 1.7 min on 16 vCPUs (AMD EPYC).", "Our DFT code, r²SCAN single point, 2 runs (9 atoms): 4 s (64 k-points) and 8 s (200 k-points) on 4 vCPUs (AMD EPYC).", "Our DFT code, r²SCAN single point with band energies, 2 runs (9 atoms, 128 k-points): 7 s (bands at 13 k-points) and 14 s (bands at 88 k-points) on 4 vCPUs (AMD EPYC).", "Our DFT code, HSE06 single point with band energies (9 atoms, 100 k-points, bands at 1 k-point): 58 s on 16 vCPUs (AMD EPYC).", "Our DFT code, r²SCAN single point with band energies (9 atoms, 121 k-points, bands at 4 k-points): 8 s on 4 vCPUs (AMD EPYC).", "Our DFT code, r²SCAN DFPT permittivity and Born charges with their ground state (9 atoms, 49 k-points): 4.4 min on 4 vCPUs (AMD EPYC).", "Our DFT code, r²SCAN DFPT Γ-point phonons with their ground state (9 atoms, 49 k-points): 9.1 min on 16 vCPUs (AMD EPYC).", "pydefect, finite-size charge corrections, 14 runs: 2 to 6 s each on 4 vCPUs, summing to 41 s.", "Its runs, timed or not, include those on the perfect crystal, and the semilocal search for the defect's structures."]}}